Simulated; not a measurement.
{"formula": "Cs2RbK2ReO6", "space_group": "C2/m", "property": "orbital make-up of the electronic states", "method": {"name": "r²SCAN, with Löwdin's projections of the states", "program": "our DFT code", "known_error": "In our tests on 61 crystals, our DFT code and VASP agreed within 0.05 eV on a centre and 1 point on a share nine times in ten, but another choice of orbitals often changes a share by 10 to 60% of itself, and typically moves a centre by 0.1 eV, or by 0.3 for an early metal's d and 0.7 for a metal's p."}, "notes": ["Our DFT code projects the states on free atoms' orbitals, made orthogonal by Löwdin's method, and our own script averages over energy, so counts and shares are approximate.", "A shell's centre is the mean energy of the middle 80% of its filled states, over all its element's atoms, and its marks are the means around their 10% and 90% points. Its count includes its share of the bonds, so a formally empty shell has one too.", "What a shell has below the lowest energy that is counted, as in the 2s bands of N, O and F, is left out, so its count can be short.", "Energies are from the valence-band top, and states are counted down to −12 eV, or −17 for Cs 5p, Rb 4p and K 3p. A shell may have gaps between its marks, so its centre is a mean and needn't be a level. Weight in a distant band can pull a mark far out, and the centre too.", "The shares of the highest filled and the lowest empty state are means over any states that are degenerate with them. Those within 0.3 eV can differ, since a flatter band nearby can outweigh that state.", "The rest of the states lies in shells that aren't named, such as most elements' outer s, or in no orbital, as between the atoms. Most metals' empty p shells aren't projected on, so their neighbours' counts and shares take in part of that weight.", "The empty d shell of Cs isn't projected on, so the other atoms' shares take in part of that weight.", "These states are calculated without spin–orbit coupling, which would split Cs 5p, Rb 4p and Re 5d.", "The remaining notes are on the crystal's structure and ground state.", "The gap in r²SCAN is typically 20 to 30% too narrow, by our tests."], "structure": {"cell": {"a": 6.441, "b": 11.252, "c": 6.664, "beta": 110.33}, "sites": [["Cs", "4g", 0, 0.3274, 0], ["Rb", "2a", 0, 0, 0], ["K", "4h", 0, 0.1663, 0.5], ["Re", "2d", 0, 0.5, 0.5], ["O", "4i", 0.3215, 0, 0.6756], ["O", "8j", 0.1838, 0.3808, 0.6748]], "relaxed_in": "r²SCAN", "starting_structure": "a calculated one from the Open Quantum Materials Database"}, "values": {"filled_shells": {"Cs 5p": {"electrons_per_atom": 5.9, "centre_eV": -7.84, "lower_mark_eV": -8.6, "upper_mark_eV": -6.9}, "Rb 4p": {"electrons_per_atom": 5.9, "centre_eV": -10.52, "lower_mark_eV": -10.7, "upper_mark_eV": -9.9}, "K 3p": {"electrons_per_atom": 6.0, "centre_eV": -12.29, "lower_mark_eV": -12.5, "upper_mark_eV": -12.1}, "Re 5d": {"electrons_per_atom": 3.8, "centre_eV": -4.13, "lower_mark_eV": -4.5, "upper_mark_eV": -3.8}, "O 2p": {"electrons_per_atom": 5.0, "centre_eV": -1.57, "lower_mark_eV": -4.2, "upper_mark_eV": -0.1}}, "shares_within_0.3_eV_of_the_valence_band_top_percent": {"O 2p": 97, "the rest": 3}, "shares_within_0.3_eV_of_the_conduction_band_bottom_percent": {"Re 5d": 47, "O 2p": 32, "the rest": 21}, "shares_of_the_highest_filled_state_percent": {"O 2p": 97, "the rest": 3}, "shares_of_the_lowest_empty_state_percent": {"Re 5d": 44, "O 2p": 25, "the rest": 32}}, "ground_state": {"method": "r²SCAN", "program": "our DFT code", "energy_above_hull_meV_per_atom": 8, "magnetic_order": "none"}, "notes_on_the_results": {"notes": ["The highest energy at which Cs 5p holds most of the states is −7.25 eV, and the next band begins 2.60 eV above that. The highest energy at which Rb 4p holds most of the states is −10.10 eV, and the next band begins 1.35 eV above that. The highest energy at which K 3p holds most of the states is −12.05 eV, and the next band begins 1.25 eV above that."]}, "run_times": {"this_property": ["Our DFT code, r²SCAN single point with density of states (12 atoms, 100 k-points, 1,089-point k-mesh for the density of states): 30 s on 16 vCPUs (Intel Xeon)."]}}